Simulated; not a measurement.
{"formula": "PbCo2(HPO3)3", "space_group": "Cm", "property": "surface energy and band edges", "of": {"face": "(2 0 1)", "terminations": ["Co, with O at 0.27 Å and H at 0.38 Å beneath it as cut", "O, with H at 0.60 Å beneath it as cut"]}, "method": {"name": "r²SCAN+U (U = 2.3 eV on Co) on a slab", "program": "dft"}, "notes": ["The cut breaks 8.2 Co–O (2.07 to 2.17 Å) and 1.6 Pb–O (2.48 Å) bonds per nm², besides 3.3 Pb–O (2.86 Å) contacts, for the two new faces together.", "The slab's two sides differ, so its energy and stress are their means, and any pair of numbers is in the order of the terminations.", "With a U, the d or f electrons at a face may have several states, and no other was sought.", "The slab is bare and stoichiometric. A learned potential (PET-OMat) chose its cut.", "The values leave out spin–orbit coupling.", "The remaining notes are on the crystal's structure and ground state.", "In our tests on oxides, the gap in r²SCAN with a U missed measured ones by 0.5 eV on average, and was about as often too wide as too narrow.", "r²SCAN+U can choose the wrong magnetic order, or give one to a crystal that really has none.", "With a U, an order of the d orbitals can distort a crystal far more than it really does."], "caution": "Some of these results are doubtful; see the notes after them.", "structure": {"cell": {"a": 9.234, "b": 5.329, "c": 9.027, "beta": 110.12}, "sites": [["Pb", "2a", 0, 0, 0], ["Co", "2a", 0.1275, 0, 0.3847], ["Co", "2a", 0.2406, 0, 0.7239], ["H", "2a", 0.4787, 0, 0.436], ["H", "2a", 0.5508, 0, 0.6505], ["H", "2a", 0.7778, 0, 0.3373], ["P", "2a", 0.4241, 0, 0.2713], ["P", "2a", 0.6064, 0, 0.8148], ["P", "2a", 0.8325, 0, 0.5021], ["O", "2a", 0.0087, 0, 0.5531], ["O", "2a", 0.2484, 0, 0.2227], ["O", "2a", 0.4686, 0, 0.8719], ["O", "4b", 0.205, 0.2645, 0.8712], ["O", "4b", 0.2681, 0.2604, 0.5511], ["O", "4b", 0.4892, 0.2399, 0.2245]], "relaxed_in": "r²SCAN+U (U = 2.3 eV on Co)", "starting_structure": "a measured one from the Crystallography Open Database", "slab": {"atoms": 108, "thickness_A": 20.5, "surface_cell": {"a": 5.33, "b": 11.77, "gamma": 103.1}}}, "values": {"mean_surface_energy_J_per_m2": null, "ionisation_energy_eV": null, "electron_affinity_eV": null}, "ground_state": {"method": "r²SCAN+U", "program": "dft", "energy_above_hull_meV_per_atom": 14, "magnetic_order": "antiferromagnetic"}, "notes_on_the_results": {"notes": ["As cut, the slab has an electric field inside, from a polar cut or from charge that passes between its sides, and it wasn't relaxed. Another termination of this face needn't have one. Such a field tilts a slab's levels, and makes its energy depend on its thickness. So its figures are unreliable, and none is given as a value.", "The remaining notes are on the crystal's structure and ground state.", "The crystal's structure is within 0.1 Å of space group R3m.", "The crystal's relaxation began in space group R3m with 18 atoms in the primitive cell, and didn't keep that symmetry.", "The lowest calculated mixture of competing phases rests on the fitted energy of Co, with which that metal's compounds are usually off by 0.1 eV for each of its atoms, and seldom by over 0.3. Alloys and other metal-rich compounds of Co are left out in r²SCAN+U, and one of them might lower the mixture."], "on_the_method": {"known_error": "None applies, since it gives no value."}}, "run_times": {"this_property": ["The learned potential PET-OMat, first guess at the structure, which DFT may not use (36 atoms): 18 s on 4 vCPUs (AMD EPYC).", "The learned potential PET-OMat, screening and relaxations of candidate slabs, 10 runs: from 8 s (at most 96 atoms) to 19 min (at most 200 atoms, 9 faces) on 16 vCPUs, summing to 49 min.", "r²SCAN+U single point, 25 runs (spin-polarised): from 22 s (36 atoms, 60 k-points) to 22 min (108 atoms, 55 k-points, cell with vacuum) on 16 vCPUs (AMD EPYC), summing to 2.6 h.", "r²SCAN+U single point, 2 runs (180 atoms, 33 k-points, spin-polarised, cell with vacuum): 27 min each on 32 vCPUs (AMD EPYC).", "r²SCAN+U relaxation in a fixed cell, 5 runs (spin-polarised): from 61 s (36 atoms, 28 k-points, 7 steps) to 21 min (144 atoms, 2 k-points, cell with vacuum, 27 steps) on 16 vCPUs (AMD EPYC), summing to 55 min.", "r²SCAN+U single point with band energies, 2 runs (spin-polarised): 12 s (36 atoms, 16 k-points, bands at 1 k-point) and 10 min (180 atoms, 4 k-points, bands at 14 k-points, cell with vacuum) on 16 vCPUs (AMD EPYC).", "r²SCAN+U single point with band energies (36 atoms, 12 k-points, bands at 1 k-point, spin-polarised): 21 s on 4 vCPUs (AMD EPYC).", "HSE06 single point with band energies (36 atoms, 12 k-points, bands at 1 k-point, spin-polarised): 78 s on 16 vCPUs (AMD EPYC).", "HSE06 single point, with its SCF unconverged (108 atoms, 3 k-points, spin-polarised, cell with vacuum): 20 min on 32 vCPUs (AMD EPYC).", "HSE06 single point (108 atoms, 3 k-points, spin-polarised, cell with vacuum): 3.1 h on 32 vCPUs (AMD EPYC).", "Together these used 212 vCPU-hours.", "These runs were for 8 cuts of its faces together."]}}